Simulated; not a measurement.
{"formula": "TiTaWRu", "space_group": "P4mm", "property": "Mössbauer parameters", "of": {"nucleus": "99Ru"}, "method": {"name": "r²SCAN", "program": "dft", "known_error": "In our tests its isomer shifts missed 11 measured ones by 0.06 mm/s on average, of a range of 1.9."}, "notes": ["The parameters are for atoms at rest. Velocities are for the γ ray of 89.4 keV. The coupling is eQVzz, for the excited level's tabulated quadrupole moment Q of +231 mb (Stone, IAEA, INDC(NDS)-0833, 2021).", "The isomer shift is against Ru metal, from the density at the nucleus by a straight line that is fitted to the measured shifts of 11 sites. Four of those are complex ions, which we calculated in salts of our own choice. We haven't compared this nucleus's calculated couplings with measured ones.", "Spin–orbit coupling is left out, which can move the gradients at and beside Ta and W. In our tests it moved some heavy elements' by next to nothing, and Bi's in Bi₂Se₃ by over half."], "values": {"sites": {"Ru": {"isomer_shift_mm_per_s": -0.02, "quadrupole_coupling_mm_per_s": -0.39, "Vzz_1e21_V_per_m2": -5.06, "asymmetry": 0, "Vzz_axis": "along c"}}}, "structure": {"cell": {"a": 3.149, "c": 6.347}, "sites": [["Ti", "1a", 0, 0, 0], ["Ta", "1a", 0, 0, 0.4942], ["W", "1b", 0.5, 0.5, 0.7519], ["Ru", "1b", 0.5, 0.5, 0.2462]], "relaxed_in": "r²SCAN", "starting_structure": "a calculated one from the Alexandria database"}, "ground_state": {"method": "r²SCAN", "program": "dft", "energy_above_hull_meV_per_atom": 99, "magnetic_order": "none"}, "notes_on_the_results": {"notes": ["By Löwdin's projections, Ru's d orbitals hold 7.38 electrons, and dxy + dx²−y² − (dxz + dyz)/2 − dz² is +0.01, with z along the axis of Vzz. These counts move charge from anions to cations, so they compare only between sites with like neighbours, and to about 0.03 electron. A positive imbalance makes Vzz more positive, but uneven p orbitals, which aren't counted, often outweigh it."]}, "run_times": {"this_property": ["r²SCAN single point with electric field gradients (4 atoms, 15,552 k-points): 19 s on 16 vCPUs (AMD EPYC).", "r²SCAN single point with electric field gradients (4 atoms, 5,832 k-points): 55 s on 4 vCPUs (Intel Xeon).", "r²SCAN single point (4 atoms, 3,150 k-points): 38 s on 4 vCPUs (Intel Xeon).", "Together these used 11 vCPU-minutes."]}}